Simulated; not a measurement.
{"formula": "Ba2ZrTe4", "space_group": "P2_1/m", "property": "band gap", "method": {"name": "HSE06, without phonons or spin–orbit coupling, but for the values that name the coupling", "program": "dft", "known_error": "In our tests on 150 semiconductors to which it gave 1 to 4 eV, HSE06 missed the measured gap by 0.3 eV on average, and was up to about 1 eV too narrow in ionic ones."}, "notes": ["The change that spin–orbit coupling makes to the gap is from HSE06 made self-consistent with it.", "In our tests on 16 gaps under 4 eV, HSE06 with the coupling was 0.2 eV narrower than measured on average, and it can be 1 eV narrower in an ionic crystal.", "Coordinates of k are in the reciprocal axes of the conventional cell."], "structure": {"cell": {"a": 7.853, "b": 7.705, "c": 9.707, "beta": 108.26}, "sites": [["Ba", "2e", 0.2182, 0.25, 0.0505], ["Ba", "2e", 0.2607, 0.25, 0.5677], ["Zr", "2e", 0.7722, 0.25, 0.1981], ["Te", "2e", 0.5738, 0.25, 0.3831], ["Te", "2e", 0.5918, 0.25, 0.9088], ["Te", "4f", 0.0156, 0.5132, 0.2641]], "relaxed_in": "r²SCAN+rVV10", "starting_structure": "a calculated one from the Alexandria database"}, "values": {"band_gap_eV": 1.97, "gap_type": "direct", "valence_top_at": "zone-boundary point k = (0.5, 0, 0)", "conduction_bottom_at": "zone-boundary point k = (0.5, 0, 0)", "least_direct_gap_eV": 1.97, "band_gap_with_spin_orbit_eV": 1.89, "least_direct_gap_with_spin_orbit_eV": 1.89}, "ground_state": {"method": "r²SCAN+rVV10", "program": "dft", "energy_above_hull_meV_per_atom": 90, "band_gap_eV": 1.63, "band_gap_with_spin_orbit_eV": 1.56, "magnetic_order": "none"}, "run_times": {"this_property": ["HSE06 single point with band energies (14 atoms, 3×3×3 k-mesh, bands at 7 k-points): 28 s on 32 vCPUs (AMD EPYC).", "HSE06 single point with band energies (14 atoms, 12 k-points, bands at 1 k-point): 21 s on 16 vCPUs (AMD EPYC).", "HSE06+SOC single point with band energies (14 atoms, 12 k-points, bands at 1 k-point): 86 s on 32 vCPUs (AMD EPYC).", "Together these used 66 vCPU-minutes."]}}